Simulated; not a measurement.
{"formula": "BiBr3", "space_group": "C2/m", "property": "phonon spectrum", "method": {"name": "harmonic phonons by finite displacements in r²SCAN+rVV10", "program": "The DFT code for the forces and phonopy 4.13 for the dynamical matrices, with our own scripts for the force constants, their interpolation and the sums", "known_error": "In our tests of r²SCAN on insulators without moments, the highest optical frequency at Γ, without any longitudinal shift, was typically 1.3% from the measured one (91 crystals) and the entropy at 298 K 1.2% (62), with nine in ten within about 6 and 4%, but one soft polar mode was 30% too low. Those tests had phonopy's usual interpolation, and not this one, which hasn't been tested against measurement. It's least sure for the softest sound waves, which it can make too stiff or too soft, and so for the displacements, above all in layers, chains or molecules."}, "notes": ["The force constants are from frozen waves at 6 distinct wavevectors, on a superlattice that is at least 13 Å across. 2 further waves were calculated apart, and the interpolation doesn't use them.", "The LO–TO splitting is from Born charges and ε∞ found by perturbation theory with r²SCAN.", "The optical frequencies at Γ are without the shift of the longitudinal modes.", "The sums over the modes are given whether or not the crystal survives to each temperature, and leave out anharmonicity and thermal expansion.", "An instability between the calculated wavevectors could be missed, as could a weak one to a uniform strain.", "The Debye temperature is that of a Debye spectrum with the same mean frequency, and can lie far from the usual one, which rests on the sound waves.", "Wavevectors q are in the reciprocal axes of the conventional cell. After ≡ comes the shortest equivalent one.", "The vibrations are calculated without spin–orbit coupling, which can shift them with such heavy atoms.", "The remaining notes are on the crystal's structure and ground state.", "Without spin–orbit coupling, the gap in r²SCAN+rVV10 of a compound of Pb, Bi or Po can be far wider than the real one, as it is in PbTe and Bi₂Te₃.", "With spin–orbit coupling a gap in r²SCAN+rVV10 is usually too narrow, so it needn't be nearer the real one than the gap without."], "structure": {"cell": {"a": 7.133, "b": 12.35, "c": 6.825, "beta": 110.19}, "sites": [["Bi", "4g", 0, 0.1664, 0], ["Br", "4i", 0.2428, 0, 0.2622], ["Br", "8j", 0.2463, 0.1697, 0.7439]], "relaxed_in": "r²SCAN+rVV10", "starting_structure": "a calculated one from the Materials Project"}, "values": {"has_imaginary_modes": false, "highest_frequency_cm-1": 188, "optical_frequencies_at_gamma_cm-1": [36, 36, 42, 44, 59, 62, 62, 65, 69, 70, 95, 97, 123, 127, 139, 140, 148, 150, 151, 154, 168], "highest_longitudinal_frequency_at_gamma_cm-1": 186, "frequencies_at_zone_boundary_cm-1": {"q = (1, 0, 0) ≡ (0, 1, 0)": [13, 25, 30, 41, 42, 45, 46, 50, 51, 60, 68, 69, 70, 96, 119, 124, 133, 140, 147, 150, 151, 151, 167, 173], "q = (0, 0, 1/2)": [17, 18, 30, 36, 40, 41, 43, 58, 60, 62, 65, 68, 70, 96, 100, 123, 124, 139, 140, 148, 149, 150, 151, 188], "q = (1/2, 1/2, 0)": [17, 26, 30, 41, 45, 47, 48, 50, 51, 56, 66, 66, 70, 96, 119, 122, 138, 139, 147, 150, 151, 152, 160, 171], "q = (1/2, 1/2, 1/2)": [19, 26, 28, 37, 40, 45, 48, 51, 53, 55, 66, 70, 73, 95, 116, 121, 134, 136, 146, 151, 152, 154, 167, 168], "q = (1, 0, 1/2) ≡ (0, 1, 1/2)": [21, 24, 30, 41, 42, 46, 50, 51, 51, 53, 63, 66, 73, 98, 113, 122, 133, 138, 146, 151, 151, 159, 159, 164]}, "dispersion_cm-1": {"(ζ, 0, 0)": {"ζ = 0": [0, 0, 0, 36, 36, 41, 44, 59, 62, 62, 65, 69, 70, 97, 123, 127, 133, 140, 148, 150, 151, 154, 159, 178], "ζ = 1/4*": [15, 16, 26, 36, 39, 44, 45, 55, 59, 63, 63, 68, 73, 98, 118, 123, 135, 141, 143, 151, 152, 154, 161, 174], "ζ = 1/2*": [24, 25, 34, 38, 44, 47, 47, 48, 54, 60, 62, 69, 81, 103, 104, 124, 138, 139, 144, 150, 150, 155, 160, 172], "ζ = 3/4*": [26, 29, 29, 40, 41, 43, 45, 49, 56, 61, 64, 71, 89, 96, 104, 125, 135, 140, 144, 150, 150, 154, 161, 173], "ζ = 1": [13, 25, 30, 41, 42, 45, 46, 50, 51, 60, 68, 69, 70, 96, 119, 124, 133, 140, 147, 150, 151, 151, 167, 173]}, "(0, ζ, 0)": {"ζ = 0": [0, 0, 0, 36, 36, 41, 44, 59, 62, 63, 65, 69, 70, 95, 123, 127, 134, 139, 148, 150, 151, 154, 168, 173], "ζ = 1/4*": [8, 9, 16, 34, 38, 41, 44, 58, 60, 65, 67, 68, 71, 95, 121, 126, 134, 138, 148, 151, 152, 154, 166, 173], "ζ = 1/2*": [13, 16, 30, 34, 40, 41, 44, 56, 56, 64, 67, 68, 73, 96, 118, 124, 133, 138, 148, 151, 153, 155, 164, 173], "ζ = 3/4*": [13, 22, 33, 40, 41, 43, 44, 52, 53, 61, 68, 68, 72, 96, 118, 124, 133, 139, 148, 151, 152, 153, 166, 173], "ζ = 1": [13, 25, 30, 41, 42, 45, 46, 50, 51, 60, 68, 69, 70, 96, 119, 124, 133, 140, 147, 150, 151, 151, 167, 173]}, "(0, 0, ζ)": {"ζ = 0": [0, 0, 0, 36, 36, 41, 44, 59, 62, 62, 65, 69, 70, 95, 97, 123, 127, 139, 140, 148, 150, 151, 154, 186], "ζ = 1/8*": [9, 9, 13, 35, 36, 42, 45, 58, 61, 63, 67, 69, 70, 96, 97, 123, 126, 139, 140, 148, 148, 153, 153, 186], "ζ = 1/4*": [15, 15, 24, 35, 37, 42, 45, 57, 60, 63, 69, 69, 69, 96, 98, 123, 124, 139, 140, 147, 148, 151, 153, 187], "ζ = 3/8*": [17, 18, 29, 36, 38, 43, 43, 58, 60, 62, 67, 69, 70, 96, 99, 123, 123, 139, 140, 148, 148, 150, 153, 187], "ζ = 1/2": [17, 18, 30, 36, 40, 41, 43, 58, 60, 62, 65, 68, 70, 96, 100, 123, 124, 139, 140, 148, 149, 150, 151, 188]}}, "density_of_states": {"bin_width_cm-1": 10, "percent_of_modes": [0, 3, 7, 8, 13, 9, 10, 4, 1, 4, 2, 3, 5, 7, 8, 11, 4, 3, 0]}, "mean_frequency_cm-1": 90, "mean_frequency_by_element_cm-1": {"Bi": 80, "Br": 93}, "debye_temperature_of_the_mean_frequency_K": 172, "widest_gap_cm-1": 0, "zero_point_energy_meV_per_atom": 16.7, "vibrational_free_energy_meV_per_atom": {"50 K": 14, "100 K": 4, "200 K": -31, "298 K": -78, "600 K": -267, "1000 K": -577}, "vibrational_entropy_J_per_K_mol_atoms": {"50 K": 12.5, "100 K": 25.2, "200 K": 41.0, "298 K": 50.7, "600 K": 67.9, "1000 K": 80.6}, "isochoric_heat_capacity_J_per_K_mol_atoms": {"50 K": 15.0, "100 K": 21.2, "200 K": 23.9, "298 K": 24.4, "600 K": 24.8, "1000 K": 24.9}, "isochoric_specific_heat_at_298_K_J_per_g_K": 0.218, "mean_on_site_force_constant_N_per_m": {"Bi": 113, "Br": 52}, "rms_displacement_along_one_axis_at_298_K_Å": {"Bi": 0.15, "Br": 0.181}, "rms_displacement_along_one_axis_at_0_K_Å": {"Bi": 0.041, "Br": 0.057}, "rms_displacement_by_axis_at_298_K_Å": {"Bi": {"a": 0.145, "b": 0.144, "c": 0.158}, "Br": {"a": 0.186, "b": 0.186, "c": 0.171}}}, "measured": ["Measured on BiBr3 (P21/c): heat capacity 109 J/(mol K) (298 K).", "Measured on BiBr3 (P21/c): standard entropy 195 J/(mol K), or 48.8 J/(K·mol of atoms) (298 K).", "Measured on BiBr3 (P21/c): standard entropy 195 J/(mol K) (298 K).", "Measured on BiBr3 (P21/c): standard entropy 43.4 cal/(mol K) (298 K)."], "ground_state": {"method": "r²SCAN+rVV10", "program": "dft", "energy_above_hull_meV_per_atom": 0, "magnetic_order": "none"}, "notes_on_the_results": {"notes": ["For the interpolation, each force constant, apart from the dipoles' part, which is summed by Ewald's method, is shared among its pair's periodic images, with weights that fall as the seventh power of their distance, and the shares are then adjusted to meet Born and Huang's conditions of rotational invariance and zero stress. That leaves the modes at the superlattice's own wavevectors as they were calculated.", "Calculated apart, the lowest mode is 16 cm⁻¹ at q = (1/3, 0, −1/6), where the interpolation gives 18, and 12 cm⁻¹ at q = (1/8, 3/8, −1/8), where the interpolation gives 15.", "The zone's boundary is listed only where a wave doubles the cell. The softest mode there has 61% of its kinetic energy on Br and 39% on Bi. Br moves furthest.", "The spectrum has no gap wider than 6 cm⁻¹.", "The dispersion's lines are in the reciprocal axes of the conventional cell, and run from Γ up to the wave that doubles the primitive cell. A point with * is interpolated, which is least sure for the lowest branches, and can make a real mode imaginary, or an imaginary one real. At ζ = 0 the longitudinal modes have their shift for that direction."]}, "run_times": {"this_property": ["r²SCAN+rVV10 single point, 17 runs (8 atoms): from 12 s (54 k-points) to 29 s (96 k-points) on 4 vCPUs (AMD EPYC), summing to 5.1 min.", "r²SCAN+rVV10 single point, 64 runs: from 7 s (16 atoms, 32 k-points) to 86 s (64 atoms, 12 k-points) on 16 vCPUs (AMD EPYC), summing to 27 min.", "r²SCAN DFPT permittivity and Born charges with their ground state (8 atoms, 36 k-points, further k-points of its own for the field's response): 13 s on 16 vCPUs (AMD EPYC).", "phonopy, phonon spectrum and thermal properties from given force constants (8 atoms): 3 s on 4 vCPUs (Intel Xeon).", "phonopy, phonon spectrum and thermal properties from given force constants (8 atoms): 10 s on 1 vCPU (Intel Xeon).", "phonopy, phonon density of states from given force constants (8 atoms): 3 s on 1 vCPU (Intel Xeon).", "phonopy, phonon dispersion from given force constants (8 atoms): 1 s on 1 vCPU (Intel Xeon).", "Together these used 7.6 vCPU-hours."]}}